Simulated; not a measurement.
{"series": "Capture at the levels of v_N in β-Si₃N₄", "what_changes": "the charge", "about": "These values are gathered from the members' own records, and the series may have further members that aren't given here. A pair of members is compared in the methods that have both. The methods disagree on it if two put it in opposite orders, each by more than any stated margin, and it's otherwise too close to tell if one is within that margin. Signs are counted likewise. A percentage is null where the mean size is within the margin. Agreement between methods doesn't show that they're right.", "quantities": [{"quantity": "the level above the valence band, in eV", "methods_and_checks": ["DFT, in supercells of 120 to 224 sites, with the screened hybrid HSE06, r²SCAN with 1/ε∞ of exact exchange (DD-r²SCAN), the middle-range hybrid HISS and plain r²SCAN. Each has its own band edges and its own curves, along the line between the two charges' minima. A small v is a vacancy. HSE06's levels passed their lab check, missing 55 measured ones, mostly in Si, Ge and GaN, by 0.13 eV on average (10% of the gap), while HISS's and r²SCAN's failed it. HSE06's differences within a host missed by 0.14 eV, nearly their own mean size, its only three in oxides were about 0.4 eV too shallow, and no gate oxide or silicon nitride was checked."], "members": [{"member": "(+3/+2)", "note": "It lies on site 1 of N's 2 kinds (3 Si at a mean 1.73 Å in the crystal). +2 is never the stable charge.", "HSE06": 1.07, "DD-r²SCAN": 1.57, "HISS": 1.63, "r²SCAN": 0.3}, {"member": "(+2/+1)", "note": "It lies on site 1 of N's 2 kinds (3 Si at a mean 1.73 Å in the crystal). +2 is never the stable charge. It's outside the gap in r²SCAN.", "HSE06": 0.06, "DD-r²SCAN": 0.74, "HISS": 0.69, "r²SCAN": -0.49}, {"member": "(+1/0)", "note": "It lies on site 1 of N's 2 kinds (3 Si at a mean 1.73 Å in the crystal). Its own record has further notes.", "HSE06": 2.85, "DD-r²SCAN": 3.37, "HISS": 3.37, "r²SCAN": 2.22}, {"member": "(0/-1)", "note": "It lies on site 2 of N's 2 kinds (3 Si at a mean 1.74 Å in the crystal). Its own record has further notes.", "HSE06": 2.96, "DD-r²SCAN": 3.67, "HISS": 3.58, "r²SCAN": 2.44}, {"member": "(-1/-2)", "note": "It lies on site 2 of N's 2 kinds (3 Si at a mean 1.74 Å in the crystal). Its own record has further notes.", "HSE06": 5.05, "DD-r²SCAN": 5.61, "HISS": 5.7, "r²SCAN": 4.32}, {"member": "(-2/-3)", "note": "It lies on site 2 of N's 2 kinds (3 Si at a mean 1.74 Å in the crystal). Its own record has further notes.", "HSE06": 5.39, "DD-r²SCAN": 6.13, "HISS": 6.09, "r²SCAN": 4.81}], "agreement": {"margin": 0.03, "all methods": {"on_each_member's_sign": {"agree": 5}, "on_each_pair's_order": {"agree": 15, "disagree": 0}}, "DD-r²SCAN against HSE06": {"on_each_member's_sign": {"agree": 6, "disagree": 0}, "on_each_pair's_order": {"agree": 15, "disagree": 0}, "mean_difference": 0.618, "mean_absolute_difference_as_percent_of_the_mean_size": 21.3, "mean_absolute_difference_in_changes_between_members_as_percent_of_their_mean_size": 4.9}, "HISS against HSE06": {"on_each_member's_sign": {"agree": 6, "disagree": 0}, "on_each_pair's_order": {"agree": 15, "disagree": 0}, "mean_difference": 0.613, "mean_absolute_difference_as_percent_of_the_mean_size": 21.2}, "r²SCAN against HSE06": {"on_each_member's_sign": {"agree": 5}, "on_each_pair's_order": {"agree": 15, "disagree": 0}, "mean_difference": -0.63, "mean_absolute_difference_as_percent_of_the_mean_size": 21.7, "mean_absolute_difference_in_changes_between_members_as_percent_of_their_mean_size": 4.8}}}, {"quantity": "the mean of the two charges' relaxation energies, in eV", "methods_and_checks": ["DFT, in supercells of 120 to 224 sites, with the screened hybrid HSE06, r²SCAN with 1/ε∞ of exact exchange (DD-r²SCAN), the middle-range hybrid HISS and plain r²SCAN. Each has its own band edges and its own curves, along the line between the two charges' minima. A small v is a vacancy. These missed their lab check: 20 in HSE06, mostly in GaN, were too large by 0.17 eV on average (53% of their mean), as an offset and not a factor, though changes within a host were good to 28%."], "members": [{"member": "(+3/+2)", "note": "It lies on site 1 of N's 2 kinds (3 Si at a mean 1.73 Å in the crystal). +2 is never the stable charge.", "HSE06": 1.91, "DD-r²SCAN": 1.9, "HISS": 1.96, "r²SCAN": 1.78}, {"member": "(+2/+1)", "note": "It lies on site 1 of N's 2 kinds (3 Si at a mean 1.73 Å in the crystal). +2 is never the stable charge. HSE06's, DD-r²SCAN's and r²SCAN's rest on an extended curve.", "HSE06": 1.45, "DD-r²SCAN": 1.56, "HISS": 1.65, "r²SCAN": 1.35}, {"member": "(+1/0)", "note": "It lies on site 1 of N's 2 kinds (3 Si at a mean 1.73 Å in the crystal). Its own record has further notes.", "HSE06": 1.08, "DD-r²SCAN": 1.12, "HISS": 1.17, "r²SCAN": 1.04}, {"member": "(0/-1)", "note": "It lies on site 2 of N's 2 kinds (3 Si at a mean 1.74 Å in the crystal). Its own record has further notes.", "DD-r²SCAN": 1.08, "HISS": 1.1, "r²SCAN": 0.99}, {"member": "(-1/-2)", "note": "It lies on site 2 of N's 2 kinds (3 Si at a mean 1.74 Å in the crystal). Its own record has further notes.", "HSE06": 0.82, "DD-r²SCAN": 0.89, "HISS": 0.9, "r²SCAN": 0.81}, {"member": "(-2/-3)", "note": "It lies on site 2 of N's 2 kinds (3 Si at a mean 1.74 Å in the crystal). Its own record has further notes.", "DD-r²SCAN": 1.03, "HISS": 1.08, "r²SCAN": 0.93}]}, {"quantity": "the classical barrier to capturing an electron, in eV, where the level is in the gap and the curves give one under 2.5", "methods_and_checks": ["DFT, in supercells of 120 to 224 sites, with the screened hybrid HSE06, r²SCAN with 1/ε∞ of exact exchange (DD-r²SCAN), the middle-range hybrid HISS and plain r²SCAN. Each has its own band edges and its own curves, along the line between the two charges' minima. A small v is a vacancy. These missed their lab check: half of 16 in HSE06 were 0.12 to 2.3 eV where the measured activation energy is under 0.09, so a high one doesn't show that the real capture is slow."], "members": [{"member": "(+3/+2)", "note": "It lies on site 1 of N's 2 kinds (3 Si at a mean 1.73 Å in the crystal). +2 is never the stable charge. HSE06's, DD-r²SCAN's, HISS's and r²SCAN's rest on an extended curve."}, {"member": "(+2/+1)", "note": "It lies on site 1 of N's 2 kinds (3 Si at a mean 1.73 Å in the crystal). +2 is never the stable charge. HSE06's is over 1.3."}, {"member": "(+1/0)", "note": "It lies on site 1 of N's 2 kinds (3 Si at a mean 1.73 Å in the crystal). Its own record has further notes. HSE06's, HISS's and r²SCAN's rest on an extended curve."}, {"member": "(0/-1)", "note": "It lies on site 2 of N's 2 kinds (3 Si at a mean 1.74 Å in the crystal). Its own record has further notes. HSE06's, DD-r²SCAN's and HISS's rest on an extended curve."}, {"member": "(-1/-2)", "note": "It lies on site 2 of N's 2 kinds (3 Si at a mean 1.74 Å in the crystal). Its own record has further notes. DD-r²SCAN's and HISS's rest on an extended curve.", "HSE06": 0.0, "DD-r²SCAN": 0.09, "HISS": 0.0, "r²SCAN": 0.0}, {"member": "(-2/-3)", "note": "It lies on site 2 of N's 2 kinds (3 Si at a mean 1.74 Å in the crystal). Its own record has further notes.", "HSE06": 0.09, "DD-r²SCAN": 0.01, "HISS": 0.06}]}, {"quantity": "the classical barrier to capturing a hole, in eV, where the level is in the gap and the curves give one under 2.5", "methods_and_checks": ["DFT, in supercells of 120 to 224 sites, with the screened hybrid HSE06, r²SCAN with 1/ε∞ of exact exchange (DD-r²SCAN), the middle-range hybrid HISS and plain r²SCAN. Each has its own band edges and its own curves, along the line between the two charges' minima. A small v is a vacancy. These missed their lab check: half of 16 in HSE06 were 0.12 to 2.3 eV where the measured activation energy is under 0.09, so a high one doesn't show that the real capture is slow."], "members": [{"member": "(+3/+2)", "note": "It lies on site 1 of N's 2 kinds (3 Si at a mean 1.73 Å in the crystal). +2 is never the stable charge.", "HSE06": 0.09, "DD-r²SCAN": 0.01, "HISS": 0.01}, {"member": "(+2/+1)", "note": "It lies on site 1 of N's 2 kinds (3 Si at a mean 1.73 Å in the crystal). +2 is never the stable charge. DD-r²SCAN's rests on an extended curve."}, {"member": "(+1/0)", "note": "It lies on site 1 of N's 2 kinds (3 Si at a mean 1.73 Å in the crystal). Its own record has further notes."}, {"member": "(0/-1)", "note": "It lies on site 2 of N's 2 kinds (3 Si at a mean 1.74 Å in the crystal). Its own record has further notes."}, {"member": "(-1/-2)", "note": "It lies on site 2 of N's 2 kinds (3 Si at a mean 1.74 Å in the crystal). Its own record has further notes. HSE06's is over 2.5."}, {"member": "(-2/-3)", "note": "It lies on site 2 of N's 2 kinds (3 Si at a mean 1.74 Å in the crystal). Its own record has further notes. HSE06's is over 2.5."}]}]}